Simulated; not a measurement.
{"material": "A free film of brookite (Pbca) TiO2 with (111) faces, 2 layers of cations thick, at its crystal's own lattice, bare", "series": ["A free film of brookite (Pbca) TiO2 with (111) faces, at its crystal's own lattice, bare. What changes is the thickness."], "method": "Plane-wave PAW DFT in VASP 6.6.1, with static nuclei and a 600 eV cutoff, on a neutral periodic film of Ti16O32 with 14 Å of vacuum and a dipole correction. It was cut from the crystal's r²SCAN+rVV10 structure (indexed on a cell of 9.167, 5.441 and 5.123 Å at 90.0°, 90.0° and 90.0°), with a face of 7.474 × 10.501 Å at 109.5°. Energies are on a 2×1 k-mesh that is shifted off Γ. Levels are on a 2×2 one with Γ, which can miss a band's edge, and so are HSE06's energies, as differences from r²SCAN+rVV10's. One-shot HSE06 is HSE06's energy and levels on r²SCAN+rVV10's orbitals, without self-consistency. There is no vibrational energy, substrate or electrode. The learned potential PET-MAD, with an electrostatic term of ours, relaxed 2814 arrangements of a face on 4 cuts of the crystal, with the inside held, and then 63 whole films. With its steps, r²SCAN+rVV10 relaxed 3 structures, and this is the lowest that keeps the phase. The others ended +0.28 and +0.28 eV from it. No larger cell was searched, and no other phase unless the film fell into it. Every atom was free, with no symmetry. The other functionals' values are single points on that structure and on its crystal's. By our own marks, a film keeps its phase if at most a twentieth of its middle layers' bonds break, as few are new, and as vectors they lie within 0.35 Å of the crystal's on average. A bond that moves by over 1.2 Å counts as broken.", "known_errors": ["r²SCAN+rVV10's bare surface energies, as means over Wulff shapes, against 17 measured on oxides, nearly all by calorimetry on powders: 28% off on average (our mark is 25%), and 7 are too large in size; the changes between them are 79% off (mark 50%), and 37 of 49 go the right way. This missed our marks. The measurements disagree too: monoclinic ZrO2 has 3.45 J/m² by its heat of solution (Radha et al., 2009), and 1.93 by that of adsorbing water (Drazin and Castro, 2015).", "r²SCAN+rVV10's shifts of the outer atoms, against 18 from diffraction on TiO2, Al2O3, MgO and ZnO: 64% off on average (our mark is 40%), and 12 are too large in size; 16 of 18 have the right sign. This missed our marks.", "The crystals' ionisation energies in HSE06, one-shot or self-consistent, against 9 from photoemission on oxides and GaN: 7% off on average (our mark is 10%), and 3 are too large in size; the changes between them are 71% off (mark 50%), and 24 of 27 go the right way. This missed our marks.", "A search with twice the effort, from another seed, found a lower form, by over 0.02 J/m², in 0 of 40 bare films that keep their phase. The largest gain was 0.00 J/m², or 0% of their mean surface energy.", "The records give the forms so found, but a film with no such start may have missed as much.", "In PBEsol, Quantum ESPRESSO's energies for each area differ from VASP's by 1.1% on average, in 82 of our bare films.", "On average over the 83 of our bare TiO2 films that had both, one-shot HSE06 differs from self-consistent HSE06 by 1.2% in the energy for each area, -0.04 eV (-0.4%) in the ionisation energy and +0.40 eV (+10.1%) in the gap.", "All these functionals put the anatase, brookite and α-PbO₂-type crystals under rutile, but calorimetry has the first two 27 and 7 meV per cation over it (Ranade et al., 2002), so comparisons of TiO2's phases are biased against rutile."], "thickness_at_the_crystal's_density_nm": 0.69, "r²SCAN+rVV10_phase": "Of the 63 bonds that its middle has as cut, it has broken 2, and it has made 1 new. As vectors they lie 0.33 Å from the crystal's. The coordination there is 4.7. So it keeps its phase.", "energies": {"about": "The film's energy over that of its crystal, for the area of its two faces, so it's their mean.", "surface_energy_J_per_m2": {"r²SCAN+rVV10": 1.206, "r²SCAN": 0.99, "PBEsol": 0.883, "LDA": 1.123, "one-shot HSE06": 0.855, "spread_as_percent_of_the_main_value": 29}, "the_compound's_usual_phase": "rutile (P4₂/mnm)", "the_film's_energy_over_that_phase's_crystal_meV_per_cation": {"r²SCAN+rVV10": 679.9, "r²SCAN": 542.7, "PBEsol": 467.8, "LDA": 616.3, "one-shot HSE06": 451.0}, "its_own_crystal's_part_of_that_meV_per_cation": {"r²SCAN+rVV10": -15.8, "r²SCAN": -28.7, "PBEsol": -41.9, "LDA": -31.7, "one-shot HSE06": -42.7}}, "r²SCAN+rVV10_stress": {"about": "The film's stress beyond its crystal's, as the mean of its two faces. It's positive where a face would shrink, and x is along the cell's first axis.", "surface_stress_N_per_m": {"xx": 0.98, "yy": 0.82, "xy": 0.3}}, "levels_eV": {"the_top's_vacuum_over_the_bottom's": {"r²SCAN+rVV10": -0.11, "r²SCAN": -0.11, "PBEsol": -0.11, "LDA": -0.1}, "about_the_edges": "Against the vacuum beside each face. The film's own edges are its last filled and first empty levels, wherever in the film they lie. The crystal's edges are those of the bulk, placed by the mean potential at the middle layers' cations, so they leave out surface states and confinement.", "the_film's_own_edges": {"r²SCAN+rVV10": {"top": {"ionisation_energy": 7.66, "electron_affinity": 4.53}, "bottom": {"ionisation_energy": 7.77, "electron_affinity": 4.64}, "gap": 3.13}, "one-shot HSE06": {"top": {"ionisation_energy": 8.36, "electron_affinity": 3.65}, "bottom": {"ionisation_energy": 8.47, "electron_affinity": 3.76}, "gap": 4.71}}, "the_crystal's_edges": {"r²SCAN+rVV10": {"top": {"ionisation_energy": 7.3, "electron_affinity": 4.58}, "bottom": {"ionisation_energy": 7.42, "electron_affinity": 4.69}, "gap": 2.73}, "one-shot HSE06": {"top": {"ionisation_energy": 7.98, "electron_affinity": 3.75}, "bottom": {"ionisation_energy": 8.09, "electron_affinity": 3.86}, "gap": 4.23}}}, "r²SCAN+rVV10_structure": {"about": "Coordinations are Hoppe's effective ones, with their weighted bond lengths. An anion's charge is Bader's, with its hydrogens'. A face's anions are those down to 1.2 Å under its outer layer of cations. As cut, each layer has cations at more than one height, and the spacings are between the layers' mean heights, not between single planes.", "space_group_within_0.05_A": "P1", "its_cut_leaves_two_like_faces": false, "the_crystal": {"coordination": 5.8, "bond_A": 1.943, "bader_charge_e": 2.35, "anions": ["16 O on 3 cations at 1.96 Å, -1.18 e"]}, "layers_of_cations_from_the_top": {"coordination": [4.6, 4.9], "bond_A": [1.887, 1.906], "bader_charge_e": [2.28, 2.29]}, "spacings_between_them_A": [3.409], "their_changes_from_the_crystal's_percent": [-1.3], "each_face's_anions_and_any_foreign_ones_inside": {"top": ["6 O on 2 cations at 1.84 Å, -1.07 e", "8 O on 3 cations at 1.98 Å, -1.18 e"], "bottom": ["5 O on 2 cations at 1.83 Å, -1.05 e", "8 O on 3 cations at 1.97 Å, -1.19 e", "1 O on 4 cations at 2.06 Å, -1.23 e"]}, "cell_A": [[7.474, 0.0, 0.0], [-3.512, 9.897, 0.0], [0.0, 0.0, 21.3]], "fractional_positions": {"O": "0.5862 0.8823 0.6705; 0.0302 0.1271 0.6659; 0.0934 0.4098 0.6644; 0.4327 0.5952 0.6466; 0.3975 0.0857 0.6445; 0.9205 0.8415 0.6368; 0.7377 0.3366 0.6104; 0.2456 0.8538 0.6053; 0.7616 0.6044 0.5974; 0.7595 0.0925 0.5786; 0.1155 0.5885 0.5612; 0.5753 0.8009 0.5592; 0.0707 0.3011 0.5591; 0.1292 0.0637 0.5472; 0.4377 0.4956 0.5288; 0.4596 0.9879 0.5091; 0.5038 0.2687 0.5048; 0.9841 0.7569 0.5014; 0.8117 0.4744 0.4819; 0.8067 0.9606 0.4668; 0.3208 0.7124 0.4575; 0.8123 0.2240 0.4537; 0.1223 0.1855 0.4424; 0.6454 0.7221 0.4333; 0.1689 0.9599 0.4323; 0.1620 0.4757 0.4266; 0.5067 0.4436 0.4009; 0.4316 0.1615 0.3940; 0.9807 0.6854 0.3895; 0.8171 0.3600 0.3593; 0.9546 0.9470 0.3465; 0.0993 0.2325 0.3295", "Ti": "0.6424 0.7418 0.6333; 0.1349 0.0151 0.6310; 0.9301 0.2573 0.6302; 0.5019 0.9692 0.6095; 0.2398 0.4872 0.5973; 0.0141 0.7267 0.5825; 0.6670 0.4318 0.5535; 0.9135 0.1295 0.5084; 0.3268 0.1004 0.4861; 0.5496 0.8472 0.4804; 0.0501 0.6154 0.4562; 0.4332 0.5572 0.4481; 0.6282 0.3205 0.4182; 0.9215 0.8383 0.4156; 0.0090 0.3113 0.3927; 0.1621 0.0975 0.3679"}}, "run_times": ["a crystal's r²SCAN+rVV10 relaxation in VASP, with steps from PET-MAD, 2 runs (12 to 24 atoms): 394 to 976 s each on 16 vCPUs (AMD EPYC, Intel Xeon).", "a search of the faces with the learned potential PET-MAD, 3 runs (48 atoms): 646 to 4,304 s each on 16 vCPUs (AMD EPYC, Intel Xeon).", "a film's r²SCAN+rVV10 relaxation in VASP, with steps from PET-MAD, 3 runs (48 atoms): 832 to 1,526 s each on 16 vCPUs (AMD EPYC, Intel Xeon).", "relaxations with the learned potential PET-MAD (48 atoms): 21 s on 8 vCPUs (AMD EPYC).", "a film's single points in VASP, in r²SCAN+rVV10, r²SCAN, PBEsol and the LDA, with Bader's charges by critic2 (48 atoms): 1,199 s on 16 vCPUs (AMD EPYC).", "a film's one-shot HSE06 single point in VASP, after one in r²SCAN+rVV10 (48 atoms): 963 s on 32 vCPUs (Intel Xeon).", "a crystal's single points in VASP, in r²SCAN+rVV10, r²SCAN, PBEsol and the LDA, with Bader's charges by critic2, 2 runs (24 atoms): 380 to 640 s each on 16 vCPUs (AMD EPYC, Intel Xeon).", "a crystal's one-shot HSE06 single point in VASP, after one in r²SCAN+rVV10, 2 runs (24 atoms): 318 to 846 s each on 16 vCPUs (AMD EPYC).", "a crystal's r²SCAN+rVV10 relaxation in VASP, with steps from PET-MAD, 2 runs (6 atoms): 218 to 370 s each on 8 vCPUs (AMD EPYC, Intel Xeon).", "a crystal's single points in VASP, in r²SCAN+rVV10, r²SCAN, PBEsol and the LDA, with Bader's charges by critic2 (6 atoms): 170 s on 8 vCPUs (AMD EPYC).", "a crystal's one-shot HSE06 single point in VASP, after one in r²SCAN+rVV10 (6 atoms): 351 s on 8 vCPUs (AMD EPYC)."]}